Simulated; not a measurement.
{"formula": "RaSiN2", "space_group": "Cmce", "property": "electric field gradients and quadrupole couplings", "method": {"name": "r²SCAN", "program": "dft", "known_error": "In our tests on 74 crystals, 83 quadrupole couplings of various elements lay typically 10% from the measured ones, and within 25% four times in five, though small ones can be far off."}, "notes": ["The gradients are for atoms at rest. Vzz is the tensor's principal value of largest size. A coupling is the size of eQVzz/h, for the isotope's tabulated quadrupole moment Q (Stone, IAEA, INDC(NDS)-0833, 2021). A site's number counts its element's sites in the structure's order.", "We haven't compared a gradient at Ra with measurement, so the known error doesn't cover it.", "The values leave out spin–orbit coupling.", "The remaining notes are on the crystal's structure and ground state.", "Nearly all the compounds of Ra from which the hull is built are copies of like elements' compounds, so a missing competing phase is likelier than usual.", "The gap in r²SCAN is typically 20 to 30% too narrow, by our tests."], "caution": "Some of these results are doubtful; see the notes after them.", "values": {"sites": {"Ra": {"Vzz_1e21_V_per_m2": 31.6, "asymmetry": 0.4}, "Si": {"Vzz_1e21_V_per_m2": 1.61, "asymmetry": 0.1}, "N1": {"Vzz_1e21_V_per_m2": -2.14, "asymmetry": 0.83, "Vzz_axis": "at 85° to its shortest bond (to Si)", "isotope": "14N", "quadrupole_coupling_size_MHz": 1.06, "highest_NQR_line_MHz": 1.01}, "N2": {"Vzz_1e21_V_per_m2": 2.21, "asymmetry": 0.75, "Vzz_axis": "at 40° to its shortest bond (to Si)", "isotope": "14N", "quadrupole_coupling_size_MHz": 1.09, "highest_NQR_line_MHz": 1.02}}}, "structure": {"cell": {"a": 5.674, "b": 11.75, "c": 7.762}, "sites": [["Ra", "8f", 0, 0.1615, 0.0629], ["Si", "8f", 0, 0.0453, 0.6398], ["N", "8e", 0.25, 0.4133, 0.25], ["N", "8f", 0, 0.0998, 0.4264]], "relaxed_in": "r²SCAN", "starting_structure": "a guess, made by putting other elements into another crystal's structure, with its cell estimated from like compounds, by learned potentials and a fit to DFT's volumes"}, "ground_state": {"method": "r²SCAN", "program": "dft", "energy_above_hull_meV_per_atom": 0, "magnetic_order": "none"}, "notes_on_the_results": {"notes": ["By Löwdin's projections, N1's p orbital along the axis of Vzz holds 1.57 electrons, and the two across it 1.47 each on average; N2's p orbital along the axis of Vzz holds 1.41 electrons, and the two across it 1.52 each on average. These counts move charge from anions to cations, so they compare only between sites with like neighbours, and to about 0.03 electron. In our tests an imbalance of under 0.2 electron followed the gradient poorly.", "Where the asymmetry is near 1, Vzz's sign and axis say little."]}, "run_times": {"this_property": ["r²SCAN single point with electric field gradients (16 atoms, 160 k-points): 21 s on 4 vCPUs (Intel Xeon).", "r²SCAN single point (16 atoms, 160 k-points): 25 s on 4 vCPUs (Intel Xeon).", "Together these used 3.1 vCPU-minutes."]}}